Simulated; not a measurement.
{"formula": "La8Bi5Se", "space_group": "I-4", "property": "electric field gradients and quadrupole couplings", "method": {"name": "r²SCAN+rVV10", "program": "dft", "known_error": "In our tests on 74 crystals, none a known magnet or with a U, 83 quadrupole couplings lay typically 10% from the measured ones, but small ones can be far off, and in four salts with nearly degenerate d orbitals Fe's Mössbauer splittings were mostly 1.6 to 3 times too large."}, "notes": ["The gradients are for atoms at rest. Vzz is the tensor's principal value of largest size. A coupling is the size of eQVzz/h, for the isotope's tabulated quadrupole moment Q (Stone, IAEA, INDC(NDS)-0833, 2021, and for Bi arXiv:2503.19488). A site's number counts its element's sites in the structure's order. The gradients are calculated with harder PAW data than usual, which can change the gradients at elements other than Bi by about a tenth.", "Spin–orbit coupling is left out, which can move the gradients at and beside Bi. In our tests it moved some heavy elements' by next to nothing, and Bi's in Bi₂Se₃ by over half.", "The gradients are those of the magnetic state, whose order, uneven filling of the orbitals or slight distortion can give a site a gradient or an asymmetry that the structure's symmetry forbids. Where it makes a site's atoms differ, the largest is given. An NQR line leaves out the hyperfine field of that order, which would split it."], "caution": "Some of these results are doubtful; see the notes after them.", "structure": {"cell": {"a": 9.679, "c": 9.808}, "sites": [["La", "8g", 0.0711, 0.3211, 0.9461], ["La", "8g", 0.0727, 0.196, 0.2974], ["Bi", "2a", 0, 0, 0], ["Bi", "8g", 0.118, 0.2451, 0.6246], ["Se", "2c", 0, 0.5, 0.25]], "relaxed_in": "r²SCAN+rVV10", "starting_structure": "a calculated one from the Alexandria database"}, "values": {"sites": {"La1": {"Vzz_1e21_V_per_m2": 5.82, "asymmetry": 0.93, "isotope": "139La", "quadrupole_coupling_size_MHz": 29.0, "highest_NQR_line_MHz": 5.64}, "La2": {"Vzz_1e21_V_per_m2": 5.19, "asymmetry": 0.54, "isotope": "139La", "quadrupole_coupling_size_MHz": 25.8, "highest_NQR_line_MHz": 5.37}, "Bi1": {"Vzz_1e21_V_per_m2": 18.1, "asymmetry": 0.0, "Vzz_axis": "along c", "isotope": "209Bi", "quadrupole_coupling_size_MHz": 184, "highest_NQR_line_MHz": 30.7}, "Bi2": {"Vzz_1e21_V_per_m2": 12.6, "asymmetry": 0.38, "Vzz_axis": "at right angles to c", "isotope": "209Bi", "quadrupole_coupling_size_MHz": 128, "highest_NQR_line_MHz": 21.2}, "Se": {"Vzz_1e21_V_per_m2": 7.5, "asymmetry": 0.0}}}, "ground_state": {"method": "r²SCAN+rVV10", "program": "dft", "energy_above_hull_meV_per_atom": 60, "magnetic_order": "ferromagnetic", "kind_of_order_is_decided_in_this_method": false}, "notes_on_the_results": {"notes": ["By Löwdin's projections, Bi1's p orbital along the axis of Vzz holds 1.23 electrons, and the two across it 1.23 each on average; Bi2's p orbital along the axis of Vzz holds 1.24 electrons, and the two across it 1.25 each on average. These counts move charge from anions to cations, so they compare only between sites with like neighbours, and to about 0.03 electron. In our tests an imbalance of under 0.2 electron followed the gradient poorly.", "At La1, La2 and Se, a coarser mesh of k-points may change the gradient by up to a quarter, or by 0.04 × 10²¹ V/m² where it is small.", "Where the asymmetry is near 1, Vzz's sign and axis say little.", "The remaining notes are on the crystal's structure and ground state.", "The magnetic order is undecided, since the lowest states are too close to rank with confidence. DFT often gives a metal weak moments that the real one lacks, so this one's may not be real."]}, "run_times": {"this_property": ["r²SCAN+rVV10 single point with electric field gradients, 2 runs (14 atoms, spin-polarised, 800 eV cutoff): 2.7 min (192 k-points) and 8.8 min (500 k-points) on 16 vCPUs (AMD EPYC).", "r²SCAN+rVV10 single point (14 atoms, 192 k-points, spin-polarised): 76 s on 16 vCPUs (AMD EPYC).", "Together these used 3.4 vCPU-hours."]}}